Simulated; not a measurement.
{"formula": "Sr3SbN", "space_group": "P6_3/mmc", "property": "Bader charges", "method": {"name": "r²SCAN+rVV10, with Bader's analysis of the density", "program": "our DFT code", "known_error": "In our tests on over 100 crystals, our DFT code's and VASP's mean charges of an element differed by 0.01 e in the median, and by about 0.3 e at most, in perchlorates, where our DFT code's match a calculation with all the electrons."}, "notes": ["A Bader charge is not an oxidation state: in a salt it's usually smaller, and in an alloy it also counts how the atoms share the space.", "Our own script averages the atoms' charges, and gives any maximum of the density on a bond between two like atoms of a non-metal or metalloid to those atoms.", "The values leave out spin–orbit coupling.", "The remaining notes are on the crystal's structure and ground state.", "Without spin–orbit coupling, a narrow gap in r²SCAN+rVV10 of a compound of Sb, Te, Hg or Tl can be too wide as well as too narrow."], "values": {"mean_charges_e": {"Sr": 1.34, "Sb": -2.1, "N": -1.93}, "mean_basin_volumes_Å3": {"Sr": 21.0, "Sb": 59.8, "N": 18.2}}, "structure": {"cell": {"a": 7.191, "c": 6.295}, "sites": [["Sr", "6h", 0.8439, 0.6878, 0.25], ["Sb", "2c", "1/3", "2/3", 0.25], ["N", "2a", 0, 0, 0]], "relaxed_in": "r²SCAN+rVV10", "starting_structure": "a calculated one from the Alexandria database"}, "ground_state": {"method": "r²SCAN+rVV10", "program": "our DFT code", "energy_above_hull_meV_per_atom": 28, "magnetic_order": "none"}, "notes_on_the_results": {"notes": ["The remaining notes are on the crystal's structure and ground state.", "The crystal lies 28 meV per atom above another structure of this formula, one from the Materials Project in space group Pm-3m."]}, "run_times": {"this_property": ["Our DFT code, r²SCAN+rVV10 single point with Bader charges (10 atoms, 162 k-points): 17 s on 4 vCPUs (AMD EPYC)."]}}